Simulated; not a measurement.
{"step": "Al(Me-amd)Cl2* → AlCl2* + Me-amd*", "abbreviations": {"Me-amd": "N,N'-dimethylacetamidinate, C4H9N2"}, "face": "Ni₂Al₃(10-11)", "about": "Part of a network of reactions for the thermal atomic layer deposition of Ni2Al3 on itself. The slab was cut from the crystal at rev-vdW-DF2's lattice (a = 4.023, c = 4.895 Å), and is 8.5 Å thick, with its lowest 56% of atoms held and Al outermost. In rev-vdW-DF2 it had the lowest surface energy of 27 endings of 9 low-index faces that aren't polar, each in its smallest cell, at chemical potentials midway between those of the film's equilibria with its two neighbouring solids. In rev-vdW-DF2's tests of this slab with Cl, CO and an adatom, a finer k-mesh than the energies' moved an energy of adsorption by up to 0.01 eV (0.9%), a wider cell (where the site was the same) by 0.01 eV (0.9%), and more held layers by 0.04 eV (2.9%), where the percentages are of those energies' mean size.", "method": "Plane-wave PAW DFT in our DFT code. rev-vdW-DF2 made the structures and vibrations, from starts that learned potentials proposed, and r²SCAN+rVV10, optB88-vdW and RPBE are single points on those structures. optB88-vdW is close kin to rev-vdW-DF2, so their agreement shows little, and RPBE has no dispersion, so it binds large fragments too weakly. A star marks what is adsorbed. Each fragment is alone in its cell on a clean face, where a film that grows is crowded and rough. Energies are electronic, with no zero-point energy unless they say so. The slab is Al60Ni30, with its lowest 50 atoms held, in a cell of 1.21 nm² by 27.5 Å, with a dipole correction. Its k-mesh is 2×2 shifted for structures and 3×3 for energies, which are extrapolated from a Gaussian smearing of 0.2 eV. Each energy had a search for lower electronic states. rev-vdW-DF2's also tested for a magnet, and the other methods have spin only where it found one. Wavenumbers are with the slab held still, so by the reduced mass the stretch of a bond to one of its atoms is too low, by up to about half where that atom is much the lighter. Reactants and products are each at their lowest found, and apart, from runs that aren't among those timed here. Free molecules and solids were relaxed in rev-vdW-DF2 too, in cells and meshes of their own, and each method has one cutoff for them and the slab. Atoms count as bonded within 1.22 times the sum of their covalent radii plus 0.1 Å, and hollows of different stacking aren't told apart.", "search": "The learned potential PET-MAD began 32 scans, and refined the lowest, which it also tried at 24 other places. Another learned potential climbed from 32 copies of the lowest tops. A second search began from a low pose of Al(Me-amd)Cl2* that DFT had relaxed, and DFT also tried pulling that apart. DFT tried 3 of the lowest paths, and a lower one may exist. Moves between sites and conformers are taken to be faster than the step. One calculator jumped between all these structures, which is the likely cause of any warning on its trajectory's energy.", "known_errors": ["Against 15 barriers of small molecules on Ru, Rh, Ir and NiAl, derived from measurements (three are those of functionals that match molecular beams, one of them RPBE), the mean absolute error was 0.41 eV (46% of the mean size) in rev-vdW-DF2, 0.50 (55%) in r²SCAN+rVV10, 0.35 (39%) in optB88-vdW and 0.16 (18%) in RPBE. On average rev-vdW-DF2 put the 7 from the gas 0.56 eV (77%) too low, the 5 splittings on the surface 0.29 eV (31%) too low and the 3 recombinations 0.28 eV (22%) too high. In rev-vdW-DF2, 29 differences between them of over 0.2 eV (0.87 on average) were 58% off, and 86% had the right sign. So rev-vdW-DF2 missed our pass mark (0.2 eV and 25%, with differences under 50% off and 85% right in sign). RPBE met it. Trends between faces are barely tested. No measured case had a halogen, a precursor or a large ligand, or was on Mo or a silicide.", "In all 26 whole reactions that were checked against tabulated enthalpies (of metal halides, carbonyls and RuO₄), all four methods put the way from the gaseous precursor to the film too far uphill, by a mean 1.6 to 1.9 eV a molecule (47% to 57% of the mean size). Their spread doesn't show this error, and how it's shared among the steps is unknown.", "A random 162 steps were searched again on PET-MAD alone, about three times as hard and from another seed. In rev-vdW-DF2 its top was over 0.1 eV lower (about 14% of a typical barrier) in 24, and that much higher in 11. Only 10 of the lower ones were converged saddles that lead to the products, and those were at most 0.5 eV lower.", "As a test of the program alone, VASP made r²SCAN+rVV10 single points on the same structures for 1099 steps of smaller fragments without spin. Its barriers differed from our DFT code's by a mean 0.004 eV (0.6% of their mean size), and by at most 0.03."], "outcome": "The top is a saddle that was converged on DFT's forces, with a negative curvature along its mode. DFT relaxations from its two sides gave the structures before and after it. Those could stop at 0.05 eV/Å, so either may be a shelf and no true minimum.", "top_above_the_reactants_eV": {"rev-vdW-DF2": 0.57, "r²SCAN+rVV10": 0.67, "optB88-vdW": 0.61, "RPBE": 0.09, "range": "0.58 eV, 120% of their mean size (0.10 eV without RPBE)"}, "top_above_the_free_molecule_eV": {"rev-vdW-DF2": -2.15, "r²SCAN+rVV10": -2.21, "optB88-vdW": -2.24, "RPBE": -0.68, "range": "1.56 eV, 86% of their mean size (0.09 eV without RPBE)", "signs": "agree"}, "reaction_energy_eV": {"rev-vdW-DF2": 0.22, "r²SCAN+rVV10": 0.36, "optB88-vdW": 0.24, "RPBE": -0.58, "range": "0.94 eV, 269% of their mean size (0.14 eV without RPBE)", "signs": "differ, but only by RPBE's"}, "rates": {"about": "By transition-state theory, at kT/h over the highest in free energy of the top and the two sides, with no tunnelling, diffusion or count of equivalent paths. Where two fragments meet, a constant is per site, and is to be multiplied by both coverages. The adsorbate's atoms vibrate harmonically on a rigid slab, with imaginary modes and those under 50 cm⁻¹ raised to that, which understates the entropy of what is loosely bound.", "°C": [200, 300, 400], "forward": {"rev-vdW-DF2_zero_point_change_to_the_top_eV": 0.0, "rev-vdW-DF2_prefactor_over_the_top_at_300_°C_per_s": "2.0e+14", "log10_rate_constant_per_s": {"rev-vdW-DF2": [8.1, 9.3, 10.1], "r²SCAN+rVV10": [7.1, 8.4, 9.3], "optB88-vdW": [7.8, 9.0, 9.8], "RPBE": [13.0, 13.1, 13.1], "range": [5.9, 4.7, 3.8], "range_without_RPBE": [1.0, 0.9, 0.8]}}, "backward": {"rev-vdW-DF2_zero_point_change_to_the_top_eV": 0.0, "rev-vdW-DF2_prefactor_over_the_top_at_300_°C_per_s": "7.5e+11", "log10_rate_constant_per_s": {"rev-vdW-DF2": [8.2, 8.8, 9.3], "r²SCAN+rVV10": [8.6, 9.2, 9.6], "optB88-vdW": [8.1, 8.7, 9.2], "RPBE": [4.5, 5.6, 6.4], "range": [4.1, 3.6, 3.2], "range_without_RPBE": [0.5, 0.5, 0.4]}}, "from_the_gas": {"about": "Of an ideal gas that is trapped at every collision, and then either leaves or takes this step, on 15 sites a nm².", "collisions_per_site_and_s_at_10_Pa": [6000.0, 5400.0, 5000.0], "log10_chance_per_collision": {"rev-vdW-DF2": [0.0, 0.0, 0.0], "r²SCAN+rVV10": [0.0, 0.0, 0.0], "optB88-vdW": [0.0, 0.0, 0.0], "RPBE": [-0.9, -2.2, -3.0], "range": [0.9, 2.2, 3.0], "range_without_RPBE": [0.0, 0.0, 0.0]}}}, "in_rev-vdW-DF2": {"apart": {"Al(Me-amd)Cl2*": "Al to 2 Al; N to 1 Al; C to 1 Al; N to 2 Al; Cl to 1 Al", "AlCl2*": "Al to 2 Al; Cl to 1 Al", "Me-amd*": "N to 1 Al (×2)"}, "along_the_path": {"before": {"eV_against_the_top_on_the_structures_mesh": -0.04, "parting_Al1–N12_Å": 2.18, "bonded": "Al to 2 Al; N to 1 Al (×2); Cl to 1 Al"}, "top": {"eV_against_the_top_on_the_structures_mesh": 0.0, "parting_Al1–N12_Å": 2.64, "bonded": "Al to 1 Al; N to 1 Al (×2); Cl to 1 Al"}, "after": {"eV_against_the_top_on_the_structures_mesh": -0.03, "parting_Al1–N12_Å": 3.25, "bonded": "Al to 1 Al; N to 1 Al (×2); Cl to 1 Al"}}, "at_the_top": {"bonds_to_the_slab_Å": {"Al1–Al(s)": [2.51], "N6–Al(s)": [1.97], "N12–Al(s)": [2.01], "Cl17–Al(s)": [2.44]}, "own_bonds_Å": {"C2–N6": 1.47, "N6–C7": 1.33, "C7–C8": 1.5, "C7–N12": 1.36, "N12–C13": 1.48, "Al1–Cl17": 2.36, "Al1–Cl18": 2.16}, "bader_charge_e": -1.72, "bader_charges_e": {"Al1": 0.96, "C2": 0.31, "N6": -1.36, "C7": 0.98, "C8": 0.01, "N12": -1.39, "C13": 0.29, "Cl17": -0.89, "Cl18": -0.82}, "work_function_eV": {"clean": 3.87, "with_it": 3.62}, "largest_move_of_a_slab_atom_Å": 0.39, "wavenumbers_cm-1": "63i 40 53 67 78 95 106 122 130 153 163 176 202 217 240 242 257 295 316 369 431 481 518 555 619 815 951 1002 1020 1081 1089 1101 1119 1138 1331 1356 1373 1405 1415 1426 1437 1439 1453 1460 1497 2902 2913 2958 2966 2980 2998 3005 3011 3080", "structure_Å": "Al1 0.00 0.00 2.39; C2 -0.84 -4.48 2.97; H3 -0.02 -4.95 2.40; H4 -1.59 -5.26 3.18; H5 -0.42 -4.10 3.91; N6 -1.39 -3.39 2.14; C7 -2.08 -2.44 2.77; C8 -2.63 -2.67 4.15; H9 -2.10 -2.05 4.89; H10 -3.69 -2.38 4.17; H11 -2.55 -3.71 4.45; N12 -2.31 -1.25 2.15; C13 -3.19 -0.30 2.87; H14 -3.15 0.67 2.36; H15 -4.25 -0.63 2.86; H16 -2.87 -0.15 3.91; Cl17 -0.11 2.35 2.56; Cl18 0.22 -0.57 4.46; Al(s) 0.56 -0.34 -0.03; Al(s) -1.43 -3.74 0.21; Al(s) -2.12 -0.94 0.18; Al(s) -0.17 2.35 0.12"}}, "notes": ["No barrier was sought between the gas and its adsorbed state."], "run_times": ["a search for a fragment's poses with the learned potential PET-MAD (108 atoms): 1,344 s on 16 vCPUs (Intel Xeon).", "a search for a step's saddles with the learned potential PET-MAD, 2 runs (108 atoms): 1,101 to 1,236 s each on 16 vCPUs (AMD EPYC).", "rev-vdW-DF2 search for a saddle and its ends in our DFT code, with the learned potential PET-MAD choosing the steps, 4 runs (108 atoms): 483 to 939 s each on 16 vCPUs (AMD EPYC, Intel Xeon).", "rev-vdW-DF2 relaxation of a slab in our DFT code (90 atoms): 31 s on 16 vCPUs (AMD EPYC).", "rev-vdW-DF2 single point on a slab in our DFT code, with a search for lower electronic states, 3 runs (90 to 108 atoms): 22 to 587 s each on 16 vCPUs (AMD EPYC, Intel Xeon).", "r²SCAN+rVV10 single point on a slab in our DFT code, with a search for lower electronic states, 2 runs (90 to 108 atoms): 209 to 510 s each on 16 vCPUs (Intel Xeon).", "optB88-vdW single point on a slab in our DFT code, with a search for lower electronic states, 2 runs (90 to 108 atoms): 50 to 123 s each on 16 vCPUs (AMD EPYC, Intel Xeon).", "RPBE single point on a slab in our DFT code, with a search for lower electronic states, 2 runs (90 to 108 atoms): 78 to 205 s each on 16 vCPUs (Intel Xeon).", "searches for saddles and their ends with a learned potential, and not DFT (108 atoms): 30 s on one shared H100.", "rev-vdW-DF2 force constants of an adsorbate by finite differences in our DFT code, 3 runs (108 atoms): 693 to 1,251 s each on 16 vCPUs (AMD EPYC, Intel Xeon)."]}